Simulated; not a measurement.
{"material": "Pd(001) on WC-ended W₂C(110) (ζ-Fe₂N structure)", "family": "metal films on conducting carbides and nitrides", "design": {"metal": "Pd(001)", "substrate": "W2C(110):WC"}, "interface": "Pd(001) on WC-ended W₂C(110) (ζ-Fe₂N structure)", "metal_structure": "fcc", "model": "A clean film on a clean face, at 0 K. It is strained to a common cell with at least six of its atoms to a layer, and never to a smaller one or a multiple of that, even where the two lattices match, so it usually meets the face at many different sites. The work of adhesion is the work to part them, or twice the metal's surface energy if that is less. The contact angle follows from it by the Young–Dupré equation.", "method": "r²SCAN+rVV10 with PAW at 450 eV, in the DFT code. The learned potential PET-MAD searched for the face's reconstruction and the film's placing, and DFT relaxed the lowest that it found, with the ceramic's lower half held and the film's outer layers rigid. There is no dipole correction. Each material's crystal and surface energy, and an insulator's band edges, were calculated once beforehand, and aren't among this design's timed runs.", "check_against_measurements": {"summary": "The work of adhesion was compared with published wetting, mostly read at second hand (Samsonov 1980, Xiao 1996, Nicholas 1998, Frage 2002, and others). Nearly all is of liquid drops, whose works were divided by 0.78, the median ratio of the liquids' measured tensions to the calculated surface energies. Only six pairs on these crystals were scored, too few for a verdict. Changes between Ag, Cu, Co and Ni on TiN were 0.89 J/m² off, against 1.68 for predicting none. The one change of substrate was 2.7 J/m² off, against a single doubtful angle for Co on ZrN, so the least change is supported only for a change of metal. On TiN and TiC, Ag, Cu, Co and Sn came out 0.5 to 1.2 J/m² too high. Pairs that reacted in the laboratory or were disputed were left out, though some are allowed here, such as Co on TiC. The angle was not scored, and the height is unchecked. Those six are all on the rock salt structure. Two that were found later, Cu on Mo₂C and Ag on Ti₂SnC, were missed by 0.1 and 0.2 J/m². The second was calculated to wet fully, so its value is just twice silver's surface energy. The other structures are unchecked, as are films of Sb, Bi and compounds.", "properties": {"work of adhesion": {"bar": "missed, with an error in a change of 1.30 J/m² where at most 0.45 was allowed, on 4 independent changes where 8 were needed", "least_change_taken_as_resolved": "1.5 J/m²"}}}, "warnings": ["This face's ending names its highest atoms, or an ionic crystal's highest cation, which needn't make up its whole outer plane."], "work_of_adhesion_J_per_m2": 4.18, "work_to_part_J_per_m2": 4.18, "work_to_part_before_sides_relax_J_per_m2": 5.32, "work_to_part_by_PET_MAD_J_per_m2": 3.51, "given_back_as_sides_relax_J_per_m2": {"film": 0.91, "ceramic": 0.22}, "contact_angle_degrees": 6, "metal_surface_energy_J_per_m2": 2.1, "ceramic_surface_energy_mean_of_both_faces_J_per_m2": 3.34, "first_layer_above_highest_ceramic_atom_angstrom": 1.57, "first_layer_to_nearest_ceramic_atom": {"Pd–W": {"least_angstrom": 2.41, "mean_angstrom": 2.68, "film_atoms": 16, "film_atoms_near_the_least": 10, "near_means_within_angstrom": 0.35}, "Pd–C": {"least_angstrom": 2.0, "mean_angstrom": 2.46, "film_atoms": 16, "film_atoms_near_the_least": 10, "near_means_within_angstrom": 0.35}}, "in_the_top_angstrom_of_a_cell_of_the_bare_face": "2 C and 2 W", "area_angstrom2": 119.7, "film_principal_strains": [0.0012, -0.0134], "angle_as_laid_between_film_shortest_in_plane_bond_and_face_shortest_repeat_degrees": 44.6, "k_mesh": [3, 2, 1], "crystals": ["W₂C is indexed in Pbcn, with a = 4.710 Å, b = 6.064 Å, c = 5.195 Å, as DFT relaxed it. It started from the Materials Project's entry mp-2034, which PET-MAD relaxed first."], "structure_relaxed_by_PET_MAD": {"cell_angstrom": [[-7.679, 0.0, 0.0], [0.0, -15.585, 0.0], [0.0, 0.0, 29.095]], "elements": ["W", "W", "W", "W", "W", "W", "C", "C", "C", "C", "C", "C", "C", "C", "C", "C", "C", "C", "W", "W", "W", "W", "W", "W", "W", "W", "W", "W", "W", "W", "W", "W", "W", "W", "W", "W", "W", "W", "W", "W", "W", "W", "C", "C", "C", "C", "C", "C", "C", "C", "C", "C", "C", "C", "W", "W", "W", "W", "W", "W", "W", "W", "W", "W", "W", "W", "W", "W", "W", "W", "W", "W", "W", "W", "W", "W", "W", "W", "C", "C", "C", "C", "C", "C", "C", "C", "C", "C", "C", "C", "W", "W", "W", "W", "W", "W", "W", "W", "W", "W", "W", "W", "W", "W", "W", "W", "W", "W", "Pd", "Pd", "Pd", "Pd", "Pd", "Pd", "Pd", "Pd", "Pd", "Pd", "Pd", "Pd", "Pd", "Pd", "Pd", "Pd", "Pd", "Pd", "Pd", "Pd", "Pd", "Pd", "Pd", "Pd", "Pd", "Pd", "Pd", "Pd", "Pd", "Pd", "Pd", "Pd", "Pd", "Pd", "Pd", "Pd", "Pd", "Pd", "Pd", "Pd", "Pd", "Pd", "Pd", "Pd", "Pd", "Pd", "Pd", "Pd", "Pd", "Pd", "Pd", "Pd", "Pd", "Pd", "Pd", "Pd", "Pd", "Pd", "Pd", "Pd", "Pd", "Pd", "Pd", "Pd"], "positions_angstrom": [[-4.642, -8.372, 5.8], [-4.642, -3.177, 5.8], [-4.642, -13.567, 5.8], [-0.802, -9.812, 5.801], [-0.802, -4.616, 5.801], [-0.802, -15.007, 5.801], [-6.541, -9.176, 5.5], [-6.541, -3.981, 5.5], [-6.541, -14.371, 5.5], [-2.702, -9.008, 5.501], [-2.702, -3.813, 5.501], [-2.702, -14.203, 5.501], [-4.028, -6.5, 6.342], [-4.028, -1.305, 6.342], [-4.028, -11.696, 6.342], [-0.188, -6.488, 6.342], [-0.188, -1.293, 6.342], [-0.188, -11.684, 6.342], [-5.946, -5.66, 6.638], [-5.946, -0.465, 6.638], [-5.946, -10.856, 6.638], [-2.106, -7.328, 6.638], [-2.106, -2.133, 6.638], [-2.106, -12.524, 6.638], [-3.294, -10.022, 7.41], [-3.294, -4.827, 7.41], [-3.294, -15.217, 7.41], [-7.132, -8.162, 7.411], [-7.132, -2.967, 7.411], [-7.132, -13.358, 7.411], [-4.407, -7.373, 8.35], [-4.407, -2.178, 8.35], [-4.407, -12.568, 8.35], [-0.568, -5.616, 8.35], [-0.568, -0.42, 8.35], [-0.568, -10.811, 8.35], [-5.637, -9.985, 9.237], [-5.637, -4.79, 9.237], [-5.637, -15.181, 9.237], [-1.797, -8.198, 9.237], [-1.797, -3.002, 9.237], [-1.797, -13.393, 9.237], [-3.704, -9.118, 9.292], [-3.704, -3.923, 9.292], [-3.704, -14.313, 9.292], [-7.544, -9.065, 9.292], [-7.544, -3.87, 9.292], [-7.544, -14.261, 9.292], [-1.036, -6.494, 10.202], [-1.036, -1.299, 10.202], [-1.036, -11.689, 10.202], [-4.876, -6.494, 10.202], [-4.876, -1.299, 10.202], [-4.876, -11.689, 10.202], [-2.965, -5.617, 10.249], [-2.965, -0.422, 10.249], [-2.965, -10.812, 10.249], [-6.804, -7.371, 10.249], [-6.804, -2.176, 10.249], [-6.804, -12.566, 10.249], [-0.292, -9.964, 11.183], [-0.29, -4.782, 11.181], [-0.292, -15.165, 11.184], [-4.131, -8.212, 11.183], [-4.13, -3.01, 11.179], [-4.132, -13.414, 11.181], [-1.544, -7.369, 12.069], [-1.562, -2.16, 12.063], [-1.538, -12.553, 12.071], [-5.398, -5.634, 12.062], [-5.38, -0.425, 12.069], [-5.373, -10.825, 12.071], [-2.694, -10.014, 12.996], [-2.724, -4.818, 12.962], [-2.706, -15.217, 13.031], [-6.544, -8.159, 13.032], [-6.562, -2.977, 12.963], [-6.534, -13.362, 12.997], [-0.775, -9.084, 13.025], [-0.792, -3.906, 12.989], [-0.774, -14.291, 12.996], [-4.614, -9.087, 12.995], [-4.632, -3.889, 12.989], [-4.618, -14.293, 13.024], [-4.41, -6.417, 15.761], [-4.411, -1.222, 15.79], [-4.309, -11.629, 15.695], [-0.572, -6.568, 15.792], [-0.571, -1.38, 15.759], [-0.471, -11.751, 15.698], [-7.653, -5.648, 13.945], [-7.612, -0.445, 13.909], [-7.62, -10.824, 13.91], [-3.769, -7.351, 13.914], [-3.81, -2.148, 13.944], [-3.779, -12.555, 13.91], [-5.141, -9.919, 14.806], [-5.238, -4.756, 14.766], [-5.225, -15.115, 14.824], [-1.381, -8.259, 14.823], [-1.395, -3.04, 14.764], [-1.3, -13.46, 14.806], [-6.216, -7.433, 15.622], [-6.258, -2.222, 15.556], [-6.151, -12.533, 15.591], [-2.422, -5.571, 15.559], [-2.379, -0.365, 15.621], [-2.314, -10.845, 15.591], [-7.855, -7.608, 17.603], [-5.088, -5.542, 17.524], [-7.748, -11.827, 17.688], [-5.966, -9.631, 17.406], [-3.649, -8.184, 16.625], [-9.804, -5.733, 17.954], [-7.495, -15.196, 16.619], [-5.654, -13.689, 17.769], [-3.909, -11.573, 17.686], [-9.494, -9.711, 17.773], [-7.539, -20.186, 16.58], [-5.964, -17.677, 17.952], [-4.013, -15.79, 17.611], [-9.808, -13.762, 17.405], [-3.695, -18.783, 16.573], [-8.936, -17.827, 17.527], [-9.634, -7.809, 19.701], [-7.67, -5.804, 19.629], [-9.64, -11.7, 19.665], [-7.633, -9.713, 19.656], [-5.773, -7.736, 19.479], [-3.876, -5.878, 19.815], [-9.613, -15.66, 19.487], [-7.763, -13.721, 19.614], [-5.798, -11.701, 19.665], [-3.926, -9.677, 19.612], [-9.594, -19.408, 19.662], [-7.714, -17.525, 19.814], [-5.796, -15.595, 19.7], [-3.797, -13.688, 19.657], [-5.757, -19.578, 19.668], [-3.83, -17.597, 19.629], [-7.705, -7.805, 21.649], [-5.785, -5.857, 21.649], [-7.705, -11.701, 21.649], [-5.785, -9.753, 21.649], [-3.866, -7.805, 21.649], [-9.625, -5.857, 21.649], [-7.705, -15.598, 21.649], [-5.785, -13.65, 21.649], [-3.866, -11.701, 21.649], [-9.625, -9.753, 21.649], [-7.705, -19.494, 21.649], [-5.785, -17.546, 21.649], [-3.866, -15.598, 21.649], [-9.625, -13.65, 21.649], [-3.866, -19.494, 21.649], [-9.625, -17.546, 21.649], [-9.625, -7.805, 23.595], [-7.705, -5.857, 23.595], [-9.625, -11.701, 23.595], [-7.705, -9.753, 23.595], [-5.785, -7.805, 23.595], [-3.866, -5.857, 23.595], [-9.625, -15.598, 23.595], [-7.705, -13.65, 23.595], [-5.785, -11.701, 23.595], [-3.866, -9.753, 23.595], [-9.625, -19.494, 23.595], [-7.705, -17.546, 23.595], [-5.785, -15.598, 23.595], [-3.866, -13.65, 23.595], [-5.785, -19.494, 23.595], [-3.866, -17.546, 23.595]]}, "structure_relaxed_by_DFT": {"cell_angstrom": [[-7.679, 0.0, 0.0], [0.0, -15.585, 0.0], [0.0, 0.0, 29.095]], "elements": ["W", "W", "W", "W", "W", "W", "C", "C", "C", "C", "C", "C", "C", "C", "C", "C", "C", "C", "W", "W", "W", "W", "W", "W", "W", "W", "W", "W", "W", "W", "W", "W", "W", "W", "W", "W", "W", "W", "W", "W", "W", "W", "C", "C", "C", "C", "C", "C", "C", "C", "C", "C", "C", "C", "W", "W", "W", "W", "W", "W", "W", "W", "W", "W", "W", "W", "W", "W", "W", "W", "W", "W", "W", "W", "W", "W", "W", "W", "C", "C", "C", "C", "C", "C", "C", "C", "C", "C", "C", "C", "W", "W", "W", "W", "W", "W", "W", "W", "W", "W", "W", "W", "W", "W", "W", "W", "W", "W", "Pd", "Pd", "Pd", "Pd", "Pd", "Pd", "Pd", "Pd", "Pd", "Pd", "Pd", "Pd", "Pd", "Pd", "Pd", "Pd", "Pd", "Pd", "Pd", "Pd", "Pd", "Pd", "Pd", "Pd", "Pd", "Pd", "Pd", "Pd", "Pd", "Pd", "Pd", "Pd", "Pd", "Pd", "Pd", "Pd", "Pd", "Pd", "Pd", "Pd", "Pd", "Pd", "Pd", "Pd", "Pd", "Pd", "Pd", "Pd", "Pd", "Pd", "Pd", "Pd", "Pd", "Pd", "Pd", "Pd", "Pd", "Pd", "Pd", "Pd", "Pd", "Pd", "Pd", "Pd"], "positions_angstrom": [[-4.642, -8.372, 5.8], [-4.642, -3.177, 5.8], [-4.642, -13.567, 5.8], [-0.802, -9.812, 5.801], [-0.802, -4.616, 5.801], [-0.802, -15.007, 5.801], [-6.541, -9.176, 5.5], [-6.541, -3.981, 5.5], [-6.541, -14.371, 5.5], [-2.702, -9.008, 5.501], [-2.702, -3.813, 5.501], [-2.702, -14.203, 5.501], [-4.028, -6.5, 6.342], [-4.028, -1.305, 6.342], [-4.028, -11.696, 6.342], [-0.188, -6.488, 6.342], [-0.188, -1.293, 6.342], [-0.188, -11.684, 6.342], [-5.946, -5.66, 6.638], [-5.946, -0.465, 6.638], [-5.946, -10.856, 6.638], [-2.106, -7.328, 6.638], [-2.106, -2.133, 6.638], [-2.106, -12.524, 6.638], [-3.294, -10.022, 7.41], [-3.294, -4.827, 7.41], [-3.294, -15.217, 7.41], [-7.132, -8.162, 7.411], [-7.132, -2.967, 7.411], [-7.132, -13.358, 7.411], [-4.407, -7.373, 8.35], [-4.407, -2.178, 8.35], [-4.407, -12.568, 8.35], [-0.568, -5.616, 8.35], [-0.568, -0.42, 8.35], [-0.568, -10.811, 8.35], [-5.637, -9.985, 9.237], [-5.637, -4.79, 9.237], [-5.637, -15.181, 9.237], [-1.797, -8.198, 9.237], [-1.797, -3.002, 9.237], [-1.797, -13.393, 9.237], [-3.704, -9.118, 9.292], [-3.704, -3.923, 9.292], [-3.704, -14.313, 9.292], [-7.544, -9.065, 9.292], [-7.544, -3.87, 9.292], [-7.544, -14.261, 9.292], [-1.036, -6.494, 10.202], [-1.036, -1.299, 10.202], [-1.036, -11.689, 10.202], [-4.876, -6.494, 10.202], [-4.876, -1.299, 10.202], [-4.876, -11.689, 10.202], [-2.965, -5.617, 10.249], [-2.965, -0.422, 10.249], [-2.965, -10.812, 10.249], [-6.804, -7.371, 10.249], [-6.804, -2.176, 10.249], [-6.804, -12.566, 10.249], [-0.301, -9.961, 11.157], [-0.299, -4.777, 11.158], [-0.29, -15.164, 11.153], [-4.129, -8.214, 11.153], [-4.139, -3.016, 11.158], [-4.141, -13.417, 11.157], [-1.55, -7.335, 12.093], [-1.571, -2.129, 12.082], [-1.546, -12.525, 12.082], [-5.411, -5.664, 12.082], [-5.39, -0.458, 12.093], [-5.385, -10.853, 12.082], [-2.703, -10.005, 12.973], [-2.722, -4.8, 12.958], [-2.711, -15.191, 13.021], [-6.55, -8.187, 13.022], [-6.561, -2.994, 12.958], [-6.542, -13.373, 12.973], [-0.8, -9.075, 13.012], [-0.803, -3.903, 12.977], [-0.791, -14.284, 12.972], [-4.63, -9.094, 12.971], [-4.642, -3.891, 12.977], [-4.64, -14.303, 13.012], [-4.4, -6.469, 15.719], [-4.409, -1.249, 15.758], [-4.3, -11.674, 15.664], [-0.568, -6.544, 15.762], [-0.562, -1.327, 15.72], [-0.461, -11.704, 15.664], [-7.65, -5.681, 13.892], [-7.631, -0.478, 13.829], [-7.642, -10.845, 13.847], [-3.79, -7.316, 13.829], [-3.81, -2.111, 13.89], [-3.803, -12.534, 13.847], [-5.058, -9.957, 14.8], [-5.206, -4.784, 14.751], [-5.221, -15.135, 14.828], [-1.38, -8.242, 14.828], [-1.367, -3.012, 14.751], [-1.218, -13.422, 14.802], [-6.227, -7.436, 15.569], [-6.278, -2.226, 15.511], [-6.161, -12.533, 15.559], [-2.437, -5.566, 15.513], [-2.389, -0.359, 15.569], [-2.322, -10.845, 15.557], [-7.914, -7.66, 17.508], [-5.091, -5.608, 17.454], [-7.792, -11.801, 17.635], [-5.991, -9.636, 17.352], [-3.649, -8.25, 16.532], [-9.79, -5.679, 17.898], [-7.489, -15.131, 16.529], [-5.73, -13.664, 17.754], [-3.949, -11.595, 17.635], [-9.57, -9.728, 17.755], [-7.519, -20.153, 16.547], [-5.953, -17.725, 17.896], [-4.077, -15.736, 17.51], [-9.834, -13.76, 17.355], [-3.682, -18.812, 16.542], [-8.937, -17.773, 17.456], [-9.665, -7.791, 19.618], [-7.674, -5.82, 19.548], [-9.672, -11.72, 19.6], [-7.661, -9.69, 19.581], [-5.778, -7.714, 19.354], [-3.884, -5.867, 19.743], [-9.618, -15.682, 19.36], [-7.798, -13.735, 19.546], [-5.832, -11.678, 19.599], [-3.96, -9.663, 19.548], [-9.618, -19.383, 19.596], [-7.724, -17.533, 19.742], [-5.827, -15.609, 19.616], [-3.823, -13.708, 19.583], [-5.778, -19.602, 19.599], [-3.835, -17.579, 19.546], [-7.723, -7.804, 21.558], [-5.803, -5.856, 21.558], [-7.723, -11.7, 21.558], [-5.803, -9.752, 21.558], [-3.884, -7.804, 21.558], [-9.643, -5.856, 21.558], [-7.723, -15.597, 21.558], [-5.803, -13.648, 21.558], [-3.884, -11.7, 21.558], [-9.643, -9.752, 21.558], [-7.723, -19.493, 21.558], [-5.803, -17.545, 21.558], [-3.884, -15.597, 21.558], [-9.643, -13.648, 21.558], [-3.884, -19.493, 21.558], [-9.643, -17.545, 21.558], [-9.643, -7.804, 23.504], [-7.723, -5.856, 23.504], [-9.643, -11.7, 23.504], [-7.723, -9.752, 23.504], [-5.803, -7.804, 23.504], [-3.884, -5.856, 23.504], [-9.643, -15.597, 23.504], [-7.723, -13.648, 23.504], [-5.803, -11.7, 23.504], [-3.884, -9.752, 23.504], [-9.643, -19.493, 23.504], [-7.723, -17.545, 23.504], [-5.803, -15.597, 23.504], [-3.884, -13.648, 23.504], [-5.803, -19.493, 23.504], [-3.884, -17.545, 23.504]]}, "run_times": ["search of a film's placings with PET-MAD (172 atoms): 186 s on 16 vCPUs (AMD EPYC).", "r²SCAN+rVV10 relaxation of a slab, 5 runs (64 to 172 atoms): 80 to 4,029 s each on 16 vCPUs (AMD EPYC, Intel Xeon)."]}